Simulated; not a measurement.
{"step": "CO2* → CO* + O*", "face": "Mo₅Si₃(110)", "about": "Part of a network of reactions for the thermal atomic layer deposition of Mo5Si3 on itself. The slab was cut from the crystal at rev-vdW-DF2's lattice (a = 9.661, c = 4.905 Å), and is 6.8 Å thick, with its lowest 39% of atoms held and Si outermost. In rev-vdW-DF2 it had the lowest surface energy of 18 endings of 3 low-index faces that aren't polar, each in its smallest cell, at chemical potentials midway between those of the film's equilibria with its two neighbouring solids. In rev-vdW-DF2's tests of this slab with Cl, CO and an adatom, a finer k-mesh than the energies' moved an energy of adsorption by up to 0.01 eV (0.7%), a wider cell (where the site was the same) by 0.010 eV (0.5%), and more held layers by 0.11 eV (5.8%), where the percentages are of those energies' mean size.", "method": "Plane-wave PAW DFT in our DFT code. rev-vdW-DF2 made the structures and vibrations, from starts that learned potentials proposed, and r²SCAN+rVV10, optB88-vdW and RPBE are single points on those structures. optB88-vdW is close kin to rev-vdW-DF2, so their agreement shows little, and RPBE has no dispersion, so it binds large fragments too weakly. A star marks what is adsorbed. Each fragment is alone in its cell on a clean face, where a film that grows is crowded and rough. Energies are electronic, with no zero-point energy unless they say so. The slab is Mo30Si24, with its lowest 21 atoms held, in a cell of 1.01 nm² by 22.5 Å, with a dipole correction. Its k-mesh is 2×2 shifted for structures and 3×3 for energies, which are extrapolated from a Gaussian smearing of 0.2 eV. Each energy had a search for lower electronic states. rev-vdW-DF2's also tested for a magnet, and the other methods have spin only where it found one. Wavenumbers are with the slab held still, so by the reduced mass the stretch of a bond to one of its atoms is too low, by up to about half where that atom is much the lighter. Reactants and products are each at their lowest found, and apart, from runs that aren't among those timed here. Free molecules and solids were relaxed in rev-vdW-DF2 too, in cells and meshes of their own, and each method has one cutoff for them and the slab. Atoms count as bonded within 1.22 times the sum of their covalent radii plus 0.1 Å, and hollows of different stacking aren't told apart.", "search": "The learned potential PET-MAD began 18 scans and 40 guesses with the bonds half made, and refined the lowest, which it also tried at 24 other places. Another learned potential climbed from 32 copies of the lowest tops. DFT tried 2 of the lowest paths, and a lower one may exist. Moves between sites and conformers are taken to be faster than the step. One calculator jumped between all these structures, which is the likely cause of any warning on its trajectory's energy.", "known_errors": ["Against 15 barriers of small molecules on Ru, Rh, Ir and NiAl, derived from measurements (three are those of functionals that match molecular beams, one of them RPBE), the mean absolute error was 0.41 eV (46% of the mean size) in rev-vdW-DF2, 0.50 (55%) in r²SCAN+rVV10, 0.35 (39%) in optB88-vdW and 0.16 (18%) in RPBE. On average rev-vdW-DF2 put the 7 from the gas 0.56 eV (77%) too low, the 5 splittings on the surface 0.29 eV (31%) too low and the 3 recombinations 0.28 eV (22%) too high. In rev-vdW-DF2, 29 differences between them of over 0.2 eV (0.87 on average) were 58% off, and 86% had the right sign. So rev-vdW-DF2 missed our pass mark (0.2 eV and 25%, with differences under 50% off and 85% right in sign). RPBE met it. Trends between faces are barely tested. No measured case had a halogen, a precursor or a large ligand, or was on Mo or a silicide.", "A random 162 steps were searched again on PET-MAD alone, about three times as hard and from another seed. In rev-vdW-DF2 its top was over 0.1 eV lower (about 14% of a typical barrier) in 24, and that much higher in 11. Only 10 of the lower ones were converged saddles that lead to the products, and those were at most 0.5 eV lower.", "As a test of the program alone, VASP made r²SCAN+rVV10 single points on the same structures for 1099 steps of smaller fragments without spin. Its barriers differed from our DFT code's by a mean 0.004 eV (0.6% of their mean size), and by at most 0.03."], "outcome": "The top is a saddle that was converged on DFT's forces, with a negative curvature along its mode. DFT relaxations from its two sides gave the structures before and after it. Those could stop at 0.05 eV/Å, so either may be a shelf and no true minimum.", "top_above_the_reactants_eV": {"rev-vdW-DF2": 0.52, "r²SCAN+rVV10": 0.59, "optB88-vdW": 0.48, "RPBE": 0.41, "range": "0.18 eV, 36% of their mean size (0.11 eV without RPBE)"}, "top_above_the_free_molecule_eV": {"rev-vdW-DF2": -0.1, "r²SCAN+rVV10": -0.12, "optB88-vdW": -0.19, "RPBE": 0.62, "range": "0.81 eV, 315% of their mean size (0.09 eV without RPBE)", "signs": "differ, but only by RPBE's"}, "reaction_energy_eV": {"rev-vdW-DF2": -1.43, "r²SCAN+rVV10": -1.47, "optB88-vdW": -1.46, "RPBE": -1.48, "range": "0.05 eV, 3% of their mean size (0.04 eV without RPBE)", "signs": "agree"}, "rates": {"about": "By transition-state theory, at kT/h over the highest in free energy of the top and the two sides, with no tunnelling, diffusion or count of equivalent paths. Where two fragments meet, a constant is per site, and is to be multiplied by both coverages. The adsorbate's atoms vibrate harmonically on a rigid slab, with imaginary modes and those under 50 cm⁻¹ raised to that, which understates the entropy of what is loosely bound.", "°C": [200, 300, 400], "forward": {"rev-vdW-DF2_zero_point_change_to_the_top_eV": -0.06, "rev-vdW-DF2_prefactor_over_the_top_at_300_°C_per_s": "1.8e+13", "log10_rate_constant_per_s": {"rev-vdW-DF2": [8.2, 9.2, 9.8], "r²SCAN+rVV10": [7.5, 8.5, 9.3], "optB88-vdW": [8.7, 9.6, 10.2], "RPBE": [9.4, 10.2, 10.7], "range": [1.9, 1.7, 1.4], "range_without_RPBE": [1.2, 1.1, 0.9]}}, "backward": {"rev-vdW-DF2_zero_point_change_to_the_top_eV": -0.03, "rev-vdW-DF2_prefactor_over_the_top_at_300_°C_per_s": "6.3e+12", "log10_rate_constant_per_s": {"rev-vdW-DF2": [-7.7, -4.1, -1.6], "r²SCAN+rVV10": [-9.0, -5.1, -2.4], "optB88-vdW": [-7.6, -4.0, -1.5], "RPBE": [-7.0, -3.5, -1.1], "range": [2.0, 1.6, 1.3], "range_without_RPBE": [1.4, 1.1, 0.9]}}, "from_the_gas": {"about": "Of an ideal gas that is trapped at every collision, and then either leaves or takes this step, on 15 sites a nm².", "collisions_per_site_and_s_at_10_Pa": [12000.0, 11000.0, 10000.0], "log10_chance_per_collision": {"rev-vdW-DF2": [-1.6, -1.8, -1.8], "r²SCAN+rVV10": [-1.4, -1.5, -1.6], "optB88-vdW": [-0.8, -1.0, -1.2], "RPBE": [-9.2, -8.0, -7.2], "range": [8.4, 7.0, 6.0], "range_without_RPBE": [0.8, 0.8, 0.6]}}}, "in_rev-vdW-DF2": {"apart": {"CO2*": "O to 2 Mo; C to 1 Si", "CO*": "C to 1 Mo", "O*": "O to 2 Mo and 1 Si"}, "along_the_path": {"before": {"eV_against_the_top_on_the_structures_mesh": -0.49, "parting_O1–C2_Å": 1.42, "bonded": "O to 2 Mo; C to 1 Si"}, "top": {"eV_against_the_top_on_the_structures_mesh": 0.0, "parting_O1–C2_Å": 2.96, "bonded": "O to 2 Mo; C to 1 Si"}, "after": {"eV_against_the_top_on_the_structures_mesh": -1.96, "parting_O1–C2_Å": 6.1, "bonded": "O to 2 Mo and 1 Si; C to 2 Mo"}}, "at_the_top": {"bonds_to_the_slab_Å": {"O1–Mo(s)": [1.94, 1.94], "C2–Si(s)": [1.84]}, "own_bonds_Å": {"C2–O3": 1.16}, "bader_charge_e": -1.52, "bader_charges_e": {"O1": -0.96, "C2": 0.49, "O3": -1.05}, "work_function_eV": {"clean": 4.92, "with_it": 5.07}, "d_band_centre_of_the_bonded_atoms_when_clean_eV": -0.32, "largest_move_of_a_slab_atom_Å": 0.25, "wavenumbers_cm-1": "68i 67 140 219 311 376 379 582 1926", "structure_Å": "O1 0.00 0.00 0.48; C2 -2.15 2.00 0.85; O3 -2.21 2.06 2.01; Mo(s) 0.95 0.99 -0.89; Mo(s) -0.92 -1.02 -0.89; Si(s) -1.96 1.82 -0.97"}}, "notes": ["In RPBE the reactant lies above the free molecule at this structure, so that method's rates here mean little.", "No barrier was sought between the gas and its adsorbed state."], "run_times": ["a search for a fragment's poses with the learned potential PET-MAD (57 atoms): 443 s on 16 vCPUs (Intel Xeon).", "a search for a step's saddles with the learned potential PET-MAD (57 atoms): 559 s on 16 vCPUs (Intel Xeon).", "rev-vdW-DF2 search for a saddle and its ends in our DFT code, with the learned potential PET-MAD choosing the steps (57 atoms): 1,267 s on 16 vCPUs (Intel Xeon).", "rev-vdW-DF2 relaxation of a slab in our DFT code (54 atoms): 20 s on 16 vCPUs (AMD EPYC).", "rev-vdW-DF2 single point on a slab in our DFT code, with a search for lower electronic states, 3 runs (54 to 57 atoms): 14 to 339 s each on 16 vCPUs (AMD EPYC, Intel Xeon).", "r²SCAN+rVV10 single point on a slab in our DFT code, with a search for lower electronic states, 2 runs (54 to 57 atoms): 105 to 187 s each on 16 vCPUs (Intel Xeon).", "optB88-vdW single point on a slab in our DFT code, with a search for lower electronic states, 2 runs (54 to 57 atoms): 19 to 69 s each on 16 vCPUs (AMD EPYC, Intel Xeon).", "RPBE single point on a slab in our DFT code, with a search for lower electronic states, 2 runs (54 to 57 atoms): 16 to 31 s each on 16 vCPUs (AMD EPYC).", "searches for saddles and their ends with a learned potential, and not DFT (57 atoms): 33 s on one shared H100.", "rev-vdW-DF2 force constants of an adsorbate by finite differences in our DFT code (57 atoms): 281 s on 16 vCPUs (AMD EPYC)."]}